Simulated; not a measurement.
{"formula": "AuNbS2", "space_group": "P-6m2", "property": "orbital make-up of the electronic states", "method": {"name": "r²SCAN, with Löwdin's projections of the states", "program": "our DFT code", "known_error": "In our tests on 61 crystals, our DFT code and VASP agreed within 0.05 eV on a centre and 1 point on a share nine times in ten, but another choice of orbitals often changes a share by 10 to 60% of itself, and typically moves a centre by 0.1 eV, or by 0.3 for an early metal's d and 0.7 for a metal's p."}, "notes": ["Our DFT code projects the states on free atoms' orbitals, made orthogonal by Löwdin's method, and our own script averages over energy, so counts and shares are approximate.", "A shell's centre is the mean energy of the middle 80% of its filled states, over all its element's atoms, and its marks are the means around their 10% and 90% points. Its count includes its share of the bonds, so a formally empty shell has one too.", "Energies are from the Fermi level, and states are counted down to −12 eV, or −17 for Nb 4d and S 3p. A shell may have gaps between its marks, so its centre is a mean and needn't be a level. Weight in a distant band can pull a mark far out, and the centre too.", "Densities of states are of both spins, and are converged to about 5%, except beside narrow peaks and in dips. Those at the Fermi level are averaged over about 0.1 eV, so beside a steep edge they take in its tail.", "The rest of the states lies in shells that aren't named, such as most elements' outer s, or in no orbital, as between the atoms. Most metals' empty p shells aren't projected on, so their neighbours' counts and shares take in part of that weight.", "These states are calculated without spin–orbit coupling, which would split Au 5d."], "caution": "The crystal's structure or ground state is in some doubt; see the notes after the results.", "values": {"filled_shells": {"Au 5d": {"electrons_per_atom": 9.6, "centre_eV": -4.11, "lower_mark_eV": -6.0, "upper_mark_eV": -2.6}, "Nb 4d": {"electrons_per_atom": 4.2, "centre_eV": -3.28, "lower_mark_eV": null, "upper_mark_eV": -0.7}, "S 3p": {"electrons_per_atom": 4.5, "centre_eV": -4.57, "lower_mark_eV": -7.0, "upper_mark_eV": -2.3}}, "states_at_the_fermi_level_per_eV_per_atom": 0.052, "mean_states_per_eV_per_atom_in_ranges_from_the_fermi_level": {"−1.5 to 0 eV": 0.33, "−0.3 to 0 eV": 0.083, "0 to 0.3 eV": 0.059, "0 to 1.5 eV": 0.2}, "shares_at_the_fermi_level_percent": {"Nb 4d": 62, "S 3p": 15, "Au 5d": 4, "the rest": 19}, "states_at_the_fermi_level_per_eV_per_atom_of_its_element": {"Au 5d": 0.009, "Nb 4d": 0.13, "S 3p": 0.015}}, "structure": {"cell": {"a": 3.351, "c": 7.725}, "sites": [["Au", "1a", 0, 0, 0], ["Nb", "1d", "1/3", "2/3", 0.5], ["S", "2g", 0, 0, 0.3006]], "relaxed_in": "r²SCAN", "starting_structure": "a calculated one, made by putting other elements into a structure from the Materials Project or the Crystallography Open Database and relaxing it with the learned potential PET-OMat"}, "ground_state": {"method": "r²SCAN", "program": "our DFT code", "energy_above_hull_meV_per_atom": 0, "magnetic_order": "none"}, "notes_on_the_results": {"notes": ["Part of Nb 4d lies far down, among the s bands, which pull its lower mark down to −9.5 eV, so that isn't given as a value.", "Within 1.5 eV of the Fermi level the density of states, per eV and atom and averaged over about 0.1 eV, is highest (0.75) at −0.90 eV. It stays above half of that from −1.13 to −0.63 eV. Within 1.5 eV of the Fermi level it is lowest (0.038) at +0.05 eV.", "The remaining notes are on the crystal's structure and ground state.", "The ground state's bands, in r²SCAN, touch or overlap only slightly, and that functional can close a real gap."]}, "run_times": {"this_property": ["Our DFT code, r²SCAN single point with density of states (4 atoms, 720 k-points, 4,761-point k-mesh for the density of states): 19 s on 4 vCPUs (AMD EPYC)."]}}